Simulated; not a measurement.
{"formula": "La2Zn3Al6", "space_group": "P-62m", "property": "plasma frequency and Fermi velocity", "method": {"name": "r²SCAN", "program": "The DFT code and BoltzTraP2 26.3.1", "known_error": "In our tests on 28 metals, its plasma frequencies missed the measured ones by 13% in the median and were mostly too high, most of all in the magnets Fe and FeSn, at 1.7 and 2.6 times the measured."}, "notes": ["BoltzTraP2 interpolated the bands from 228 irreducible k-points. The sums over the Fermi surface are at 300 K, without spin–orbit coupling. The plasma frequency is Drude's, unscreened. All electrons are taken to have one mean free path λ, which isn't calculated. Correlations that make electrons heavier are left out."], "values": {"plasma_frequency_eV": 3.36, "rms_fermi_velocity_1e5_m_per_s": 5.53, "resistivity_times_mean_free_path_1e-16_ohm_m2": 25.2, "lowest_plasma_frequency_eV": 2.87, "highest_plasma_frequency_eV": 4.18, "resistivity_times_mean_free_path_along_best_axis_1e-16_ohm_m2": 16.5, "resistivity_times_mean_free_path_along_worst_axis_1e-16_ohm_m2": 34.4}, "structure": {"cell": {"a": 7.781, "c": 4.235}, "sites": [["La", "2c", "1/3", "2/3", 0], ["Zn", "3g", 0.3686, 0, 0.5], ["Al", "3f", 0.1935, 0, 0], ["Al", "3g", 0.6975, 0, 0.5]], "relaxed_in": "r²SCAN", "starting_structure": "a calculated one from the Alexandria database"}, "ground_state": {"method": "r²SCAN", "program": "dft", "energy_above_hull_meV_per_atom": 28, "magnetic_order": "none"}, "notes_on_the_results": {"notes": ["The plasma frequency is 2.87 eV in the ab plane and 4.18 along c, with a root mean square of 3.36. On their own k-mesh, these sums have 0.29 states per eV and atom at the Fermi level.", "The resistivity times λ is 34.4 × 10⁻¹⁶ Ω m² in the ab plane and 16.5 along c, with a harmonic mean of 25.2."]}, "run_times": {"this_property": ["r²SCAN single point with band energies (11 atoms, 225 k-points, bands at 42 k-points): 12 s on 4 vCPUs (AMD EPYC).", "r²SCAN single point with band energies, 4 runs (11 atoms, 225 k-points): from 10 s (bands at 108 k-points) to 18 s (bands at 320 k-points) on 16 vCPUs (AMD EPYC), summing to 58 s.", "BoltzTraP2, band interpolation and Boltzmann transport, 3 runs (11 atoms, 5 bands): from 4 s (108 irreducible k-points) to 5 s (228 irreducible k-points) on 4 vCPUs (AMD EPYC), summing to 14 s.", "Together these used 17 vCPU-minutes."]}}